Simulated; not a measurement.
{"formula": "BaIrAl9", "space_group": "P6_3/mmc", "property": "electric field gradients and quadrupole couplings", "method": {"name": "r²SCAN", "program": "dft", "known_error": "These runs use's own PAW data, which differ from the ground state's."}, "notes": ["The gradients are for atoms at rest. Vzz is the tensor's principal value of largest size. A coupling is the size of eQVzz/h, for the isotope's tabulated quadrupole moment Q (Stone, IAEA, INDC(NDS)-0833, 2021). A site's number counts its element's sites in the structure's order.", "Spin–orbit coupling is left out, which can move the gradients at and beside Ir. In our tests it moved some heavy elements' by next to nothing, and Bi's in Bi₂Se₃ by over half."], "caution": "Some of these results are doubtful; see the notes after them.", "values": {"sites": {"Ba": {"Vzz_1e21_V_per_m2": -2.71, "asymmetry": 0.0, "isotope": "137Ba", "quadrupole_coupling_size_MHz": 15.5, "highest_NQR_line_MHz": 7.74}, "Ir": {"Vzz_1e21_V_per_m2": -4.61, "asymmetry": 0.0, "Vzz_axis": "along c", "isotope": "191Ir", "quadrupole_coupling_size_MHz": 91.0, "highest_NQR_line_MHz": 45.5}, "Al1": {"Vzz_1e21_V_per_m2": 2.66, "asymmetry": 0.62, "isotope": "27Al", "quadrupole_coupling_size_MHz": 9.42, "highest_NQR_line_MHz": 2.65}, "Al2": {"Vzz_1e21_V_per_m2": -1.89, "asymmetry": 0.7, "isotope": "27Al", "quadrupole_coupling_size_MHz": 6.71, "highest_NQR_line_MHz": 1.86}}}, "structure": {"cell": {"a": 7.577, "c": 8.392}, "sites": [["Ba", "2b", 0, 0, 0.25], ["Ir", "2c", "1/3", "2/3", 0.25], ["Al", "6h", 0.5268, 0.0536, 0.25], ["Al", "12k", 0.2104, 0.4208, 0.0117]], "relaxed_in": "r²SCAN", "starting_structure": "a guess, made by putting other elements into another crystal's structure, and relaxing or resizing it with learned potentials"}, "ground_state": {"method": "r²SCAN", "program": "dft", "energy_above_hull_meV_per_atom": 0, "magnetic_order": "none"}, "notes_on_the_results": {"notes": ["By Löwdin's projections in the DFT code, Ir's d orbitals hold 8.20 electrons, and dxy + dx²−y² − (dxz + dyz)/2 − dz² is +0.04, with z along the axis of Vzz. These counts move charge from anions to cations, so they compare only between sites with like neighbours, and to about 0.03 electron. A positive imbalance makes Vzz more positive, but uneven p orbitals, which aren't counted, often outweigh it.", "The gradient at Ir is less sure than the known error says.", "At Ba, Al1 and Al2, a coarser mesh of k-points may change the gradient by up to a quarter, or by 0.04 × 10²¹ V/m² where it is small."]}, "run_times": {"this_property": ["r²SCAN single point with electric field gradients (22 atoms, 648 k-points): 75 s on 4 vCPUs (Intel Xeon).", "r²SCAN single point with electric field gradients on a coarser k-mesh as a check (22 atoms, 294 k-points): 31 s on 4 vCPUs (Intel Xeon).", "r²SCAN single point (22 atoms, 294 k-points): 12 s on 16 vCPUs (AMD EPYC).", "Together these used 10 vCPU-minutes."]}}